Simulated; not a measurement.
{"formula": "SrAg3F6", "space_group": "Cmmm", "property": "Bader charges", "method": {"name": "r²SCAN, with Bader's analysis of the density", "program": "our DFT code", "known_error": "In our tests on over 100 crystals, our DFT code's and VASP's mean charges of an element differed by 0.01 e in the median, and by about 0.3 e at most, in perchlorates, where our DFT code's match a calculation with all the electrons."}, "notes": ["Sites are numbered by element in the order of the structure's list, and are given only where an element's atoms differ by 0.05 e or more.", "A Bader charge is not an oxidation state: in a salt it's usually smaller, and in an alloy it also counts how the atoms share the space.", "Our own script averages the atoms' charges, and gives any maximum of the density on a bond between two like atoms of a non-metal or metalloid to those atoms.", "The remaining notes are on the crystal's structure and ground state.", "r²SCAN can choose the wrong magnetic order, or give one to a crystal that really has none."], "caution": "The crystal's structure or ground state is in some doubt; see the notes after the results.", "structure": {"cell": {"a": 7.473, "b": 11.511, "c": 3.917}, "sites": [["Ag", "2a", 0, 0, 0], ["Ag", "4f", 0.25, 0.25, 0.5], ["Sr", "2b", 0.5, 0, 0], ["F", "4j", 0, 0.3724, 0.5], ["F", "8p", 0.2093, 0.1212, 0]], "relaxed_in": "r²SCAN", "starting_structure": "a calculated one from the Alexandria database"}, "values": {"mean_charges_e": {"Ag": 0.92, "Sr": 1.73, "F": -0.75}, "charges_of_unlike_sites_e": {"Ag1": 1.08, "Ag2": 0.83, "F1": -0.8, "F2": -0.72}, "mean_basin_volumes_Å3": {"Ag": 21.0, "Sr": 16.5, "F": 14.8}}, "ground_state": {"method": "r²SCAN", "program": "our DFT code", "energy_above_hull_meV_per_atom": 57, "magnetic_order": "antiferromagnetic"}, "notes_on_the_results": {"notes": ["The remaining notes are on the crystal's structure and ground state.", "Without a U, the gap in r²SCAN of a compound with moments on an open d shell can be several times too narrow."]}, "run_times": {"this_property": ["Our DFT code, r²SCAN single point with Bader charges (20 atoms, 128 k-points, spin-polarised): 27 s on 16 vCPUs (Intel Xeon)."]}}